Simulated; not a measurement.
{"formula": "Fr2NaEuCl6", "space_group": "Fm-3m", "property": "magnetic ordering temperature, exchange couplings and magnons", "method": {"name": "r²SCAN+U (U = 5.4 eV on Eu) linear response, with a classical Monte Carlo", "program": "The DFT code and UppASD 6.0.2", "known_error": "Our tests had too few crystals with such spins to give its error."}, "notes": ["These values belong to the calculated collinear order, which may well not be the real one, and another order would have others.", "The spins are turned slightly, with all the electrons free to relax, and the energy is mapped on E = −Σ J e·e over pairs of unit vectors, so a positive J favours parallel spins.", "The response is on a k-mesh of 64 points, with 112 empty bands and a smearing of 0.05 eV.", "The Curie–Weiss temperature is much rougher than an ordering temperature, and can have the wrong sign where couplings compete.", "With the same couplings, quantum spins S would have mean-field and Curie–Weiss temperatures (S + 1)/S times as large as these classical ones.", "The model leaves out the spins' dipolar energy, which matters where they order at a few kelvin.", "With a U the couplings and magnons may still be too strong. Classical spins order too low, which can hide that in the temperature.", "The values leave out spin–orbit coupling.", "The remaining notes are on the crystal's structure and ground state.", "Nearly all the compounds of Fr from which the hull is built are copies of like elements' compounds, so a missing competing phase is likelier than usual.", "r²SCAN puts Eu's filled 4f levels too high, which narrows the gap of a compound of divalent Eu or closes it, and its volume can be 5% too small. It also binds trivalent Eu too weakly, by about 0.6 eV for each Eu atom beyond its usual error, in our test against measurement.", "Beside the open 4f shell of trivalent Ce, Eu or Yb, the gap in r²SCAN+rVV10 usually opens at the 4f levels, and was 4 to 8 times too narrow in our tests on five oxides.", "r²SCAN+rVV10 can choose the wrong magnetic order, or give one to a crystal that really has none."], "caution": "Some of these results are doubtful; see the notes after them.", "structure": {"cell": {"a": 10.779}, "sites": [["Fr", "8c", 0.25, 0.25, 0.25], ["Na", "4a", 0, 0, 0], ["Eu", "4b", 0.5, 0.5, 0.5], ["Cl", "24e", 0.2521, 0, 0]], "relaxed_in": "r²SCAN+rVV10", "starting_structure": "a guess, made by putting other elements into another crystal's structure, with its cell estimated from like compounds, by learned potentials and a fit to DFT's volumes"}, "values": {"curie_temperature_K": null}, "ground_state": {"method": "r²SCAN+rVV10", "program": "dft", "energy_above_hull_meV_per_atom": 0, "magnetic_order": "ferromagnetic", "kind_of_order_is_decided_in_this_method": false}, "notes_on_the_results": {"notes": ["None of the figures below is given as a value, since its Eu has the moment of the trivalent ion, whose real orbital moment cancels its spin, so that the real crystal may lack the model's spins on Eu.", "In this calculation it is an insulator. Its spins are Eu 5.99 μB, with what they induce around them.", "The chief couplings in meV, each with the first atom's number of such neighbours: Eu–Eu −0.01 (12 at 7.62 Å).", "All of one atom's couplings add up to: Eu −0.07 meV. The model fades them out between 7 and 14 Å, and each sum is of the faded ones, though the chief couplings are given whole. Pairs that the crystal's symmetry relates have different couplings in this order, which no Heisenberg model on a rigid lattice would give. One cause may be that the order strains the cell, so that the pairs' lengths differ from those listed by up to 0.03 Å. The couplings are therefore averaged, and then add up to: Eu −0.07 meV.", "Cooled in UppASD, the model ends in another collinear order, 0.05 meV per spin below this order. In that state the Eu–Eu pairs at 7.62 Å that are parallel in this order have a mean cosine of −0.33, and the Eu–Eu pairs at 10.78 Å that are parallel in this order have a mean cosine of +0.33. That is for the averaged couplings. With those that were calculated, a small turn lowers this order's energy markedly, so a canted state or another order may lie lower.", "In a classical Monte Carlo (UppASD) the cooled state orders at 0.03 K, against 0.09 K in mean field. That state isn't the collinear order that was calculated. Couplings from small turns may not hold so far from the calculated order, so they suggest only that turning some spins would lower it. The Curie–Weiss temperature is −0.29 K for these classical spins.", "In our tests this response put near neighbours' couplings up to about 4 meV too far in favour of the order that it started from. With couplings as weak as these, that can decide whether the order is stable, and raise its temperature and its magnons' energies and speeds.", "The remaining notes are on the crystal's structure and ground state.", "Its Eu has a moment of about 6 μB, which marks it as trivalent, or nearly so. The real trivalent ion has no moment in its ground state, since its orbital moment, which is left out here, cancels its spin. r²SCAN+rVV10 also puts its one empty majority-spin 4f level at or just above the Fermi level, which closes any real gap or makes it far too narrow.", "The magnetic order is undecided, since the lowest states are too close to rank with confidence. The spins lie 7.6 Å or more apart and hardly couple, so they would be paramagnetic at all but the lowest temperatures.", "A distortion to a lower symmetry strains the crystal by up to 0.8% and shifts atoms by up to 0.01 Å, which is averaged out in the structure that is given."]}, "run_times": {"this_property": ["r²SCAN+U single point (10 atoms, 4×4×4 k-mesh, spin-polarised, light settings): 55 s on 4 vCPUs (Intel Xeon).", "r²SCAN+U single point with exchange couplings (10 atoms, 4×4×4 k-mesh, spin-polarised): 1.8 min on 16 vCPUs (Intel Xeon).", "UppASD, classical Heisenberg Monte Carlo temperature scan with the model's ground state (1 spin and 21 couplings per cell, supercells of some thousands of spins): 33 s on 16 vCPUs (AMD EPYC).", "Together these used 41 vCPU-minutes."]}}